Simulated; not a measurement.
{"formula": "NpV2PoO8", "space_group": "Imm2", "property": "band gap", "method": {"name": "HSE06, without phonons or spin–orbit coupling", "program": "dft", "known_error": "We have no test on such magnets, and in our tests on four magnetic dioxides of actinides HSE06 missed the measured gap by 0.3 eV on average."}, "notes": ["Spin–orbit coupling, which is left out, may narrow or close this gap.", "In our tests on 27 insulators with polonium, it took 0.7 eV off the gap in the median, and up to 1.5.", "HSE06 can hold up moments and open a false gap in a compound that is really a metal, as many with one d electron or a mixed valence are.", "HSE06 with spin–orbit coupling isn't set up here for magnets.", "Coordinates of k are in the reciprocal axes of the conventional cell.", "The remaining notes are on the crystal's structure and ground state.", "One compound that might be among its lowest competing phases, V₂Po₄O₉ (structure by analogy, space group Pnma, with 120 atoms in its primitive cell), went uncalculated, so the energy above the hull may be too low.", "Nearly all the compounds of Po from which the hull is built are copies of like elements' compounds, so a missing competing phase is likelier than usual.", "A partly filled 5f shell has several states in r²SCAN, and a calculation can end in one that is up to 0.1 eV per atom above the lowest, with another gap and another ranking of the magnetic orders. An order of the 5f electrons can distort a crystal far more here than it really does: in our tests it strained a cubic one by 3.5%.", "The ground state's moments on neptunium are the spins alone, without the orbital moments that spin–orbit coupling brings. The real moments on neptunium, and their order, may be quite different, or they may vanish.", "r²SCAN puts the filled 5f levels of neptunium too high and the empty ones too low, so the real gap may be much wider than r²SCAN's, as it was by 1.5 to 2 eV in our tests of three dioxides.", "r²SCAN can choose the wrong magnetic order, or give one to a crystal that really has none."], "caution": "The crystal's structure or ground state is in some doubt; see the notes after the results.", "structure": {"cell": {"a": 7.199, "b": 7.225, "c": 6.499}, "sites": [["Np", "2a", 0, 0, 0], ["V", "2a", 0, 0, 0.4987], ["V", "2b", 0, 0.5, 0.7368], ["Po", "2b", 0, 0.5, 0.2176], ["O", "4c", 0.1843, 0, 0.6783], ["O", "4c", 0.3084, 0, 0.0817], ["O", "4d", 0, 0.1817, 0.3294], ["O", "4d", 0, 0.3265, 0.9505]], "relaxed_in": "r²SCAN", "starting_structure": "a calculated one, made by putting other elements into a structure from the Materials Project or the Crystallography Open Database, with its cell estimated from like compounds, by learned potentials and a fit to DFT's volumes"}, "values": {"band_gap_eV": 0.52, "gap_type": "direct", "valence_top_at": "zone-boundary point k = (0, 0.5, 0.5)", "conduction_bottom_at": "zone-boundary point k = (0, 0.5, 0.5)", "least_direct_gap_eV": 0.52, "band_gap_with_spin_orbit_eV": null}, "ground_state": {"method": "r²SCAN", "program": "dft", "energy_above_hull_meV_per_atom": 74, "band_gap_eV": 0.09, "band_gap_with_spin_orbit_eV": 0.0, "magnetic_order": "ferromagnetic", "kind_of_order_is_decided_in_this_method": false}, "notes_on_the_results": {"notes": ["Both edges belong to the majority spin.", "The remaining notes are on the crystal's structure and ground state.", "The crystal's relaxation began in space group I-4m2 with 12 atoms in the primitive cell, and didn't keep that symmetry.", "The magnetic order is undecided, since the lowest states are too close to rank with confidence."]}, "run_times": {"this_property": ["HSE06 single point with band energies, 3 runs (12 atoms, 45 k-points, spin-polarised): from 32 min (bands at 6 k-points) to 70 min (bands at 5 k-points) on 16 vCPUs, summing to 2.4 h.", "PBEsol+U single point, 2 runs (12 atoms, 16 k-points, spin-polarised): 16 to 18 s each on 4 vCPUs (Intel Xeon).", "PBEsol+U search for the lowest filling of the orbitals (12 atoms, 16 k-points, spin-polarised, light settings): 27 s on 4 vCPUs (Intel Xeon).", "Together these used 38 vCPU-hours."]}}